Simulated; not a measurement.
{"formula": "Cr4TiSe8", "space_group": "P-3m1", "property": "relaxed structure and formation energy", "method": {"name": "r²SCAN", "program": "dft", "known_error": "On magnetic metals in our tests, it missed measured formation enthalpies by 0.08 eV per atom and volumes by 2% on average. Its competing phases and elements may have used any of our builds. Put on one zero, their energies agreed within 0.13 meV per atom in nine of ten, but about one magnetic run in fifty ended in another state."}, "notes": ["A learned potential took the relaxation's first steps, and DFT finished it. No distortion of lower symmetry was looked for, except any that an order of spins or orbitals brings, so the crystal may be unstable against one.", "The hull is built from a list of measured and predicted phases of these elements, in the same method. Most of those were relaxed by a learned potential and then loosely by DFT, which in a few left the potential's cell as it was.", "In our tests the cohesive energies of 22 transition metals missed by 0.4 eV per atom on average, and a compound carries its elements' errors in proportion.", "A label such as Cr1 counts that element's sites, in the structure's order.", "Our list of phases has no other structure of this formula, so none was compared.", "r²SCAN can give a metal moments that are too large, or that the real one lacks, and can choose the wrong order."], "caution": "Some of these results are doubtful; see the notes after them.", "structure": {"cell": {"a": 7.225, "c": 5.981}, "sites": [["Cr", "1a", 0, 0, 0], ["Cr", "3f", 0.5, 0, 0.5], ["Ti", "1b", 0, 0, 0.5], ["Se", "2d", "1/3", "2/3", 0.2754], ["Se", "6i", 0.1675, 0.8325, 0.75]], "relaxed_in": "r²SCAN", "before_relaxation": {"source": "a calculated one, made by putting other elements into a structure from the Materials Project or the Crystallography Open Database and relaxing it with the learned potential PET-OMat", "space_group": "P-3m1", "cell": {"a": 7.206, "c": 5.952}, "sites": [["Cr", "1a", 0, 0, 0], ["Cr", "3f", 0.5, 0, 0.5], ["Ti", "1b", 0, 0, 0.5], ["Se", "2d", "1/3", "2/3", 0.2722], ["Se", "6i", 0.1682, 0.8318, 0.753]]}}, "values": {"formation_energy_eV_per_atom": -0.895, "energy_above_hull_meV_per_atom": 46, "cohesive_energy_eV_per_atom": 3.88, "band_gap_eV": 0.0, "states_at_fermi_level_per_eV_per_atom": 0.15, "unenhanced_sommerfeld_coefficient_mJ_per_K2_per_mol_of_atoms": 0.34, "density_g_per_cm3": 5.45, "volume_Å3_per_atom": 20.8, "magnetic_order": "ferromagnetic", "kind_of_order_is_decided_in_this_method": false, "net_moment_μB_per_formula_unit": 11.94, "dimensions_of_bonding": 3, "is_polar": false, "nearest_neighbours_Å": {"Cr–Se": 2.48, "Ti–Se": 2.57}, "neighbours": {"Cr1": "6 Se at 2.57 Å and 2 Ti at 2.99 Å [CrSe₆ octahedron]", "Cr2": "6 Se (2 at 2.48 and 4 at 2.56 Å) [CrSe₆ octahedron]", "Ti": "6 Se at 2.57 Å and 2 Cr at 2.99 Å [TiSe₆ octahedron]", "Se1": "3 Cr at 2.48 Å", "Se2": "3 Cr (2 at 2.56 and 1 at 2.57 Å) and 1 Ti at 2.57 Å"}, "shortest_distances_of_other_pairs_Å": {"Cr–Cr": 3.61}, "lowest_mixture_of_other_formulas": [{"formula": "Cr2Se3", "space_group": "R-3", "share_of_atoms": 0.769, "formation_energy_eV_per_atom": -0.834, "structure_is_from": "the Materials Project"}, {"formula": "TiSe2", "space_group": "P-3m1", "share_of_atoms": 0.231, "formation_energy_eV_per_atom": -1.297, "structure_is_from": "the Materials Project"}], "energy_above_that_mixture_meV_per_atom": 46}, "notes_on_the_results": {"notes": ["The states at the Fermi level are averaged over about 0.1 eV. Its bands overlap so little that this average may be what gives it most of them, so they and the Sommerfeld coefficient are only rough.", "Through its 6 Se, Cr1 shares faces with 2 Ti, and corners with 12 Cr (Cr–Se–Cr 132°). Through its 6 Se, Cr2 shares edges with 4 Cr and 2 Ti, and corners with 4 Cr (Cr–Se–Cr 132°). Through its 6 Se, Ti shares faces with 2 Cr, and edges with 6 Cr.", "The formation energy is relative to antiferromagnetic bcc Cr, ω-Ti (lower in r²SCAN than its usual form) and trigonal Se.", "The magnetic order is undecided, since the lowest states are too close to rank with confidence.", "It has no gap, as the valence and conduction bands overlap, by at least 0.20 eV.", "Its bands, in r²SCAN, touch or overlap only slightly, and that functional can close a real gap."]}, "run_times": {"relaxation_and_ground_state": ["r²SCAN single point, 4 runs (13 atoms, spin-polarised): from 27 s (48 k-points) to 27 s (144 k-points, light settings) on 4 vCPUs (AMD EPYC), summing to 1.8 min.", "r²SCAN single point, 10 runs (spin-polarised): from 17 s (13 atoms, 150 k-points, light settings) to 85 s (26 atoms, 72 k-points, light settings) on 16 vCPUs (AMD EPYC), summing to 7.2 min.", "r²SCAN relaxation, 2 runs (spin-polarised): 29 s (13 atoms, 189 k-points, 6 steps) and 34 s (26 atoms, 48 k-points, 5 steps) on 16 vCPUs (AMD EPYC).", "r²SCAN single point with band energies, 4 runs (13 atoms, 480 k-points, spin-polarised): from 22 s (bands at 21 k-points) to 67 s (bands at 339 k-points) on 16 vCPUs (AMD EPYC), summing to 2.5 min.", "Together these used 3.0 vCPU-hours."]}}